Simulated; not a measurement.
{"formula": "La2NiIn8", "space_group": "P4/mmm", "property": "electric field gradients and quadrupole couplings", "method": {"name": "r²SCAN", "program": "our DFT code", "known_error": "In our tests on 74 crystals, 83 quadrupole couplings of various elements lay typically 10% from the measured ones, and within 25% four times in five, though small ones can be far off."}, "notes": ["The gradients are for atoms at rest. Vzz is the tensor's principal value of largest size. A coupling is the size of eQVzz/h, for the isotope's tabulated quadrupole moment Q (Stone, IAEA, INDC(NDS)-0833, 2021). A site's number counts its element's sites in the structure's order.", "Spin–orbit coupling is left out, which can move the gradients at and beside In. In our tests it moved some heavy elements' by next to nothing, and Bi's in Bi₂Se₃ by over half.", "The gradient at Ni is less sure than the known error says. In our repeats of gradients over 0.3 × 10²¹ V/m² that passed our other checks, our DFT code's and VASP's sizes differed by over a quarter at 17 of 48 sites of Ni and 12 of 44 of Ir, against 4% of all others."], "caution": "Some of these results are doubtful; see the notes after them.", "structure": {"cell": {"a": 4.706, "c": 12.372}, "sites": [["La", "2g", 0, 0, 0.306], ["Ni", "1a", 0, 0, 0], ["In", "2e", 0, 0.5, 0.5], ["In", "2h", 0.5, 0.5, 0.3044], ["In", "4i", 0, 0.5, 0.1166]], "relaxed_in": "r²SCAN", "starting_structure": "a calculated one from the Alexandria database"}, "values": {"sites": {"La": {"Vzz_1e21_V_per_m2": 1.24, "asymmetry": 0.0, "isotope": "139La", "quadrupole_coupling_size_MHz": 6.19, "highest_NQR_line_MHz": 1.33}, "Ni": {"Vzz_1e21_V_per_m2": -1.9, "asymmetry": 0.0, "isotope": "61Ni", "quadrupole_coupling_size_MHz": 7.46, "highest_NQR_line_MHz": 3.73}, "In1": {"Vzz_1e21_V_per_m2": 12.4, "asymmetry": 0.14, "Vzz_axis": "at right angles to c", "isotope": "115In", "quadrupole_coupling_size_MHz": 232, "highest_NQR_line_MHz": 38.6}, "In2": {"Vzz_1e21_V_per_m2": 10.3, "asymmetry": 0.0, "Vzz_axis": "along c", "isotope": "115In", "quadrupole_coupling_size_MHz": 192, "highest_NQR_line_MHz": 32.0}, "In3": {"Vzz_1e21_V_per_m2": 17.0, "asymmetry": 0.14, "Vzz_axis": "at right angles to c", "isotope": "115In", "quadrupole_coupling_size_MHz": 318, "highest_NQR_line_MHz": 53.0}}}, "ground_state": {"method": "r²SCAN", "program": "our DFT code", "energy_above_hull_meV_per_atom": 8, "magnetic_order": "none"}, "notes_on_the_results": {"notes": ["By Löwdin's projections, In1's p orbital along the axis of Vzz holds 0.53 electrons, and the two across it 0.68 each on average; In2's p orbital along the axis of Vzz holds 0.57 electrons, and the two across it 0.69 each on average; In3's p orbital along the axis of Vzz holds 0.52 electrons, and the two across it 0.74 each on average. These counts move charge from anions to cations, so they compare only between sites with like neighbours, and to about 0.03 electron. In our tests such counts followed large changes of a gradient, but not always those of about 10%.", "At La and Ni, a coarser mesh of k-points may change the gradient by up to a quarter, or by 0.04 × 10²¹ V/m² where it is small."]}, "run_times": {"this_property": ["Our DFT code, r²SCAN single point with electric field gradients (11 atoms, 726 k-points): 12 s on 16 vCPUs (AMD EPYC).", "Our DFT code, r²SCAN single point with electric field gradients (11 atoms, 324 k-points): 21 s on 4 vCPUs (AMD EPYC).", "Our DFT code, r²SCAN single point (11 atoms, 324 k-points): 33 s on 4 vCPUs (AMD EPYC).", "Together these used 6.8 vCPU-minutes."]}}